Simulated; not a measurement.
{"formula": "InSb", "space_group": "F-43m", "property": "relaxed structure and ground state", "method": {"name": "PBEsol", "program": "VASP 6.6.1", "in_general": "The crystal is relaxed with density functional theory in VASP, a plane-wave PAW code, using PBEsol, a GGA functional, with spin. DFT starts from a learned potential's guess (PET-MAD or PET-OMat) where that lies near the starting structure, and from the starting structure too where the guess goes far. A few collinear magnetic orders are tried wherever a moment survives, and the relaxation keeps the starting symmetry unless such an order lowers it. All this is at 0 K, for perfectly ordered crystals, without zero-point energy, spin–orbit coupling, a Hubbard U or long-range dispersion forces. VASP gives the energies, forces and stresses, and our own optimiser moves the atoms and the cell, with the stress corrected for the finite cutoff."}, "structure": {"cell": {"a": 6.518}, "sites": [["In", "4a", 0, 0, 0], ["Sb", "4c", 0.25, 0.25, 0.25]], "relaxed_in": "PBEsol", "starting_structure": "a measured one from the Crystallography Open Database", "before_relaxation": {"space_group": "F-43m", "cell": {"a": 6.487}, "sites": [["In", "4a", 0, 0, 0], ["Sb", "4c", 0.25, 0.25, 0.25]]}}, "values": {"volume_Å3_per_atom": 34.61, "density_g_per_cm3": 5.68, "formation_energy_eV_per_atom": -0.074, "band_gap_eV": 0.0, "magnetic_order": "none"}, "measured": ["Measured at an unlisted temperature: a = 6.478 Å (Wyckoff, Crystal Structures, volume 1, 1963; COD 9008853). The relaxed volume is 1.9% larger.", "The calculation began from the structure of COD 1538815 (Kolm et al., Physical Review 108, 965, 1957)."], "notes_on_the_results": {"notes": ["Relaxed InSb: space group F-43m, 2 atoms in the primitive cell, 34.61 Å³ per atom, 5.68 g/cm³", "Neighbours: In has 4 Sb at 2.82 Å [tetrahedron]. Sb has 4 In at 2.82 Å [tetrahedron].", "Formation energy: −0.074 eV per atom, from tetragonal In (space group I4/mmm) and rhombohedral Sb (space group R-3m).", "Magnetism: no moments survive from a start with parallel spins.", "Band gap (PBEsol): none, or under 0.05 eV, as the valence and conduction bands touch or nearly do. The density of states at the Fermi level, averaged over about 0.1 eV, is under 0.02 per eV per atom."]}, "run_times": {"this_calculation": ["VASP, PBEsol single point (2 atoms, 4×4×4 k-mesh, spin-polarised, light settings): 12 s on 16 vCPUs (AMD EPYC).", "The learned potential PET-OMat, finite-difference Hessian to precondition DFT's relaxation, 2 runs (2 atoms): 8 to 9 s each on 4 vCPUs (AMD EPYC).", "VASP, PBEsol relaxation, 2 runs (2 atoms, 3 steps): 27 s (12×12×12 k-mesh) and 30 s (9×9×9 k-mesh) on 16 vCPUs (AMD EPYC).", "VASP, PBEsol single point with band energies (2 atoms, 9×9×9 k-mesh, bands at 256 k-points): 27 s on 16 vCPUs (AMD EPYC).", "Together these used 27 vCPU-minutes."]}}